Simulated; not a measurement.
{"formula": "ThRu2Si2", "space_group": "I4/mmm", "property": "band gap", "method": {"name": "HSE06, without phonons or spin–orbit coupling", "program": "dft", "known_error": "In our tests HSE06 closed several narrow gaps, of up to 0.3 eV, and an optical one of 0.75 eV. A zero can also be false where the real crystal has a lower symmetry."}, "structure": {"cell": {"a": 4.209, "c": 9.744}, "sites": [["Th", "2a", 0, 0, 0], ["Ru", "4d", 0, 0.5, 0.25], ["Si", "4e", 0, 0, 0.3664]], "relaxed_in": "r²SCAN", "starting_structure": "a calculated one from the Materials Project"}, "values": {"band_gap_eV": 0.0, "band_gap_with_spin_orbit_eV": null}, "ground_state": {"method": "r²SCAN", "program": "dft", "energy_above_hull_meV_per_atom": 0, "band_gap_eV": 0.0, "band_gap_with_spin_orbit_eV": 0.0, "magnetic_order": "none"}, "notes_on_the_results": {"notes": ["HSE06 with spin–orbit coupling wasn't run, since so plain a metal would have no gap with it either."]}, "run_times": {"this_property": ["HSE06 single point with band energies (5 atoms, 243 k-points, bands at 7 k-points): 50 s on 16 vCPUs (Intel Xeon)."]}}